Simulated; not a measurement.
{"film": "amorphous In–Ga–Zn oxide (In:Ga:Zn = 1:1:4)", "defect": "a proton", "series": "Protons in whole cells of amorphous In–Ga–Zn oxides, from film to film", "method": "Plane-wave PAW DFT in our DFT code, at the one k-point (¼, ¼, ¼) and at the film's own fixed lattice. r²SCAN found the structures, with the middle of a smooth cutoff at 330 eV in the searches and then at 540 eV. HSE06, DD-PBE0 and HISS are single points at those structures, at 510 eV. DD-PBE0 has 1/ε∞ = 0.272 of exact exchange, by the film's calculated ε∞, and HISS is a double range-separated hybrid. An even number of electrons was relaxed without spin, and then tested for a lower magnetic state in r²SCAN, but not in the hybrids. \"HSE06, relaxed\" has each structure converged again in HSE06. The search alone was at the k-point (½, ½, ½). A site is named by the metals about its O in the perfect film. The proton was relaxed from three starts on every O, and from more on the lower ones, with no anneal of the film. The hydride was relaxed in holes throughout the cell, and again about the lowest. A minimum or a hop wasn't kept if its atoms that move over 0.5 Å are 20 or more, and form a chain across the cell, and so join their own images. A glass can relax for good when it's disturbed. So at low or limiting minima the defect was undone and the film relaxed, and any gain of over 0.05 eV was added back there, and at each minimum that is nearer to that film than to the first. That test can miss a gain, so a low site may still owe some of its depth to one. It can also find a gain that a form hadn't taken, which puts that form too high. H⁻ was also searched at a few single sites of the same cell, at (¼, ¼, ¼) and with its hops. The lowest of those forms count too where, after tests for a chain and for a gain, they lie clearly under the others in r²SCAN or in a hybrid's single point. At −1, H was also searched throughout the cell as a hydroxyl beside two electrons that metals trap, mostly by drawing two metals together as the O between them made way. That search was at (¼, ¼, ¼), and passed over any form whose undoing left the glass itself lower. Each such form has its own correction for images. It had no hops, so how fast it arises is unknown. Hops between those minima were then tried in rounds, the likeliest to carry the flow first, by nudged elastic bands or from guessed saddles, and each saddle was converged and relaxed down both sides. It gets the lesser of their gains, and lies no lower than either. A converged elastic band also joins its own ends, at its top, and a low one that failed to was run longer, with twice the images. A band can step over a narrow saddle or a gain, or pass through a minimum or a hop that spans the cell, and so may join its ends too low. The search paired only minima whose O lie within 3.5 Å in the perfect film, and tried at most two hops between two O. But the film can shift two O together, so a last stage also allowed pairs whose O lie further apart, and any hop that was guessed to be low. It tried those that were likely to lower the way across, in up to six rounds. The long-range barrier is the top of the lowest way that was found from a site to its own periodic image, over the cell's lowest site, without the zero-point energy. The diffusivity D is that of one defect in equilibrium on the whole periodic network, as the mean of three axes. The search aims at the lowest way in any direction, so D is often that of one channel, which repeats from cell to cell. Rates are from harmonic transition-state theory with quantum modes and no thermal expansion, times Skodje and Truhlar's tunnelling factor for a parabolic barrier. A prefactor is one saddle's rate divided by exp(−barrier/kT), so it includes the zero-point energy, which the barrier leaves out. Every method's rate has r²SCAN's prefactor, in which any other mode within 15 cm⁻¹ of zero counts as 15. The modes are the whole cell's, at the search's settings. A site's share of the time includes its vibrations' free energy, and a rate from the lowest site counts only for that site's share. Only the sites and saddles that matter most were converged at 540 eV, and have their own hybrids and modes. The rest keep the search's energies, moved as those moved on average, though a hybrid can reorder them by a few tenths of an eV. A linear fit of ours, of the hybrids' energies to interatomic distances, then picked any further minima of charge +1 that a hybrid might put under the lowest, and up to three of those were converged too. One was passed over if it lay in another relaxed film, or if its own or a neighbour's undoing showed a gain in r²SCAN, or by that fit one of over half its depth in a hybrid. No value is the fit's. It also picked saddles to converge, where their assumed heights made a hybrid's way across seem too low or too high. A step's free energy is never taken as lower than that of either end. Where unconverged minima more than halved D in that way, the weightiest were converged too. A missed hop would make D too low, and a missed deeper site too high. A real film also has rarer and deeper sites than one cell, and other defects that trap, so fewer defects should move more slowly there. A formation energy has the Fermi level at the same method's conduction edge, with the atoms at rest, counts O from ½O₂ and H from ½H₂, and has Kumagai and Oba's correction for a charge's images, as the mean over the cell's converged structures at that charge. The level is the Fermi level at which the lowest forms that were found at the two charges tie, wherever they lie in the cell. It's counted from that edge, so one in the gap is negative. D at the edge is for the Fermi level at the conduction edge, if the proton freely becomes the cell's lowest hydride or, where that was searched, its lowest hydroxyl beside two trapped electrons, which are assumed not to move. It counts H's own three modes in each. A hydride can in fact hop, which may raise it by several decades where the (+1/−1) level is in the gap, while a lower form at −1 would lower it. In, Ga and Zn count as bonded to O within 2.65, 2.35 and 2.5 Å, and to H within 2.45, 2.2 and 2.25. A bond to O is broken or made if it passes that by 0.15 Å on both sides.", "film's_making": "The film is modelled by 6 cubic, periodic and stoichiometric cells of 156 atoms, with no surface and no hydrogen of their own. A learned potential cooled each from a melt, at 10 K/ps from 1,900 to 700 K, at no pressure. 2 more of this film's cells were dropped for beginning to crystallise. r²SCAN relaxed the cells to zero pressure, though a cube keeps a shear stress of about 1 GPa, and aged them: it put a vacancy (neutral, and +2) or a proton at each O, or a hydride beside each metal atom, relaxed, undid that and relaxed again, and kept any form that was over 0.04 eV lower with no O–O or metal–metal bond. A wider search can still find lower ones. A sputtered or ALD film isn't made so, and its structure may differ.", "known_errors": "In six cells of different compositions, r²SCAN's search went on with more starts at every O and about 70% more hops, but within its limits on which minima it pairs. That moved the barrier by at most 0.04 eV (3%), and D at 300 °C by at most 0.4 of a decade. An anneal by a learned potential, of 32 ps at up to 900 K, then led to a deeper site in two, by 0.12 and 0.18 eV (9 and 15% of the barrier, and about a decade in D), or in all six, by up to 0.5, if changes that span the cell count. In 14 cells the lowest site and the two weightiest saddles were converged again in a cell eight times as large, in r²SCAN at the lower cutoff and with no new search. The heights of 27 saddles moved by 0.12 eV (root mean square; 9% of the mean barrier), and by up to 0.3, while 1 didn't converge. None of those cells was of lowered density. Some of a site's depth in a hybrid may be a gain of the film's that r²SCAN lacks. The remaining tests were of single hops in such films. At the full cutoff and with opposite finite differences, 12 hops' r²SCAN prefactors moved by 0.08 of a decade (root mean square; 20%), but the harmonic approximation itself wasn't tested. At the same structures, 31 r²SCAN barriers differed in VASP by 0.05 eV (root mean square; 6%). Against the RPA at the same structures, 36 barriers of defects with H were on average 12% lower in r²SCAN, and 7 to 8% in HSE06 and DD-PBE0, while HISS's scattered by 12%. For 24 of bare vacancies, the root mean square difference was 5% in HSE06 and DD-PBE0, 10% in r²SCAN and 14% in HISS.", "lab_check": "For H⁺ in crystalline In₂O₃, HSE06's diffusivity at 450 °C was 6 times the measured one, within our bar of 30 times, but its activation energy was 44% (0.21 eV) too high, which misses our bar of 25%. In amorphous InGaZnO₄, HSE06's diffusivity (a geometric mean of eight cells) was off from four measured ones by a factor of 12 (from the logarithms' root mean square), within the bar of 30, being about 12 times too low at 100 °C and 19 times too high at 400. Its activation energy was 54% (0.44 eV) over the slope through those four, which misses the bar of 25%, and the other methods' were 46 to 68% over. The search was widened after the first comparison, in which HSE06 had a factor of 14 and 61%. The four are from one study, by way of a later paper's figure, of films rich in H whose ratio we took to be 1:1:1, and don't lie on one line: deuterium's slope up to 200 °C is 0.89 eV, and H's from 300 °C is 1.29. In crystalline ZnO, where we set no bar as measured slopes disagree, HSE06's diffusivity at 300 °C was about 85 times two measured ones, which traps may lower. Models of films' anneals and transistors' drift that were built on like calculations have missed their tests against measurements.", "cell": {"name": "cell 2", "atoms": "In12 Ga12 Zn48 O84", "side_Å": 12.43, "film's_density_g/cm³": 5.7, "defects_per_cm³": "5e+20"}, "search": "384 relaxations and 425 tried hops (20 of them in the last stage) gave 415 minima and 302 saddles that were kept. Of those, 8 sites and 27 tops were converged at 540 eV and kept, which in r²SCAN at 300 °C have 96% of the defect's time and 63% of the resistance. The main ones are given.", "lowest_sites": [{"site": "O 144 (InZn3)", "hydrogen": [{"nearest_O_Å": 1.012, "next_O_Å": 1.54, "between_those_O_Å": 2.53, "nearest_O's_metals": "Zn at 1.97 Å (5 O), Zn at 1.97 Å (4 O), In at 2.30 Å (7 O)", "Bader_charge_e": 0.63}], "film's_change": {"furthest_move": "Zn by 1.81 Å", "move_over_0.5_Å": "4 Zn and 11 O", "bonds_broken": "2 In–O and 6 Zn–O", "bonds_made": "2 In–O and 8 Zn–O"}, "over_the_lowest_eV": {"r²SCAN": 0.0, "HSE06": 0.0, "DD-PBE0": 0.0, "HISS": 0.04, "HSE06, relaxed": 0.0}, "share_of_the_defect's_time_in_r²SCAN": {"100 °C": "86%", "400 °C": "44%"}}, {"site": "O 135 (In2Zn)", "hydrogen": [{"nearest_O_Å": 0.998, "next_O_Å": 1.59, "between_those_O_Å": 2.58, "nearest_O's_metals": "Zn at 2.07 Å (4 O), In at 2.22 Å (5 O)", "Bader_charge_e": 0.61}], "film's_change": {"furthest_move": "O by 1.94 Å", "move_over_0.5_Å": "9 O and 4 Zn", "bonds_broken": "2 In–O and 6 Zn–O", "bonds_made": "1 In–O and 6 Zn–O"}, "over_the_lowest_eV": {"r²SCAN": 0.1, "HSE06": 0.06, "DD-PBE0": 0.06, "HISS": 0.07, "HSE06, relaxed": 0.14}, "share_of_the_defect's_time_in_r²SCAN": {"100 °C": "7%", "400 °C": "16%"}}, {"site": "O 135 (In2Zn)", "hydrogen": [{"nearest_O_Å": 0.976, "next_O_Å": 1.84, "between_those_O_Å": 2.7, "nearest_O's_metals": "Zn at 2.04 Å (4 O), In at 2.20 Å (5 O), In at 2.51 Å (6 O)", "Bader_charge_e": 0.58}], "film's_change": {"furthest_move": "O by 1.24 Å", "move_over_0.5_Å": "7 O and 3 Zn", "bonds_broken": "3 In–O and 5 Zn–O", "bonds_made": "1 In–O and 4 Zn–O"}, "over_the_lowest_eV": {"r²SCAN": 0.15, "HSE06": 0.1, "DD-PBE0": 0.08, "HISS": 0.0, "HSE06, relaxed": 0.17}, "share_of_the_defect's_time_in_r²SCAN": {"100 °C": "2%", "400 °C": "11%"}}], "lowest_way_across_in_r²SCAN": {"steps": 24, "sites": "O 121 (Zn3), O 116 (Zn4), O 149 (Zn3), O 73 (InGaZn), O 144 (InZn3), O 135 (In2Zn), O 86 (InZn3), O 121 (Zn3)"}, "limiting_steps": [{"step": "the proton turns on its O", "top": "a saddle", "sites": ["Zn3"], "H_moves_Å": 2.36, "film's_change": {"furthest_move": "Zn by 1.34 Å", "move_over_0.5_Å": "2 Zn and 4 O", "bonds_broken": "2 Zn–O", "bonds_made": "1 In–O and 3 Zn–O"}, "hydrogen": [{"nearest_O_Å": 0.974, "next_O_Å": 2.13, "between_those_O_Å": 3.03, "nearest_O's_metals": "Zn at 1.88 Å (4 O), Zn at 2.05 Å (4 O)", "Bader_charge_e": 0.54}], "atoms_within_3.5_Å_of_the_moving_H_xyz": "H 0.00 0.00 0.00; O 0.41 -0.85 -0.25; O -1.66 1.33 0.13; Zn -1.84 -0.03 -1.16; Zn 0.14 -1.70 1.40; Zn 2.24 0.00 -0.64; O 1.22 1.50 -1.51; In 0.03 2.61 -0.06; O -0.90 -0.27 -2.87; O 2.76 0.38 1.19; O 0.20 2.25 2.08; Zn 1.42 0.87 2.62; O 0.48 -0.74 3.10; O -1.81 -2.09 1.66; Zn 0.92 0.49 -3.13", "imaginary_wavenumber_cm⁻¹": 70, "over_the_lowest_site_eV": {"r²SCAN": 1.17, "HSE06": 1.24, "DD-PBE0": 1.25, "HISS": 1.39, "HSE06, relaxed": 1.31}, "prefactor_from_r²SCAN's_lowest_site_THz": {"100 °C": 120.0, "200 °C": 120.0, "300 °C": 130.0, "400 °C": 130.0}, "share_of_the_network's_resistance_in_r²SCAN": {"100 °C": "26%", "400 °C": "4%"}}, {"step": "the proton moves to another O", "top": "a saddle", "sites": ["InZn3", "Zn3"], "H_moves_Å": 1.62, "film's_change": {"furthest_move": "O by 0.86 Å", "move_over_0.5_Å": "2 O and 1 Zn", "bonds_broken": "1 Zn–O", "bonds_made": "1 In–O and 2 Zn–O"}, "hydrogen": [{"nearest_O_Å": 1.197, "next_O_Å": 1.29, "between_those_O_Å": 2.48, "nearest_O's_metals": "Zn at 1.87 Å (4 O), Zn at 2.02 Å (4 O), Zn at 2.09 Å (4 O)", "Bader_charge_e": 0.59}], "atoms_within_3.5_Å_of_the_moving_H_xyz": "H 0.00 0.00 0.00; O 0.15 -0.88 -0.80; O -0.01 1.05 0.76; Zn 0.12 -2.20 0.53; Zn 1.46 0.22 1.78; In -0.08 2.08 -1.17; Zn -1.55 -0.69 -1.86; O -2.02 1.09 -1.17; Zn 2.07 -0.47 -1.52; O 0.47 -1.34 2.32; O 2.75 -0.18 0.28; O 1.20 1.02 -2.54; Zn -1.04 1.43 2.57; O -1.84 -2.64 0.76; Zn -1.48 -1.78 2.54", "imaginary_wavenumber_cm⁻¹": 933, "over_the_lowest_site_eV": {"r²SCAN": 1.16, "HSE06": 1.26, "DD-PBE0": 1.29, "HISS": 1.51, "HSE06, relaxed": 1.34}, "prefactor_from_r²SCAN's_lowest_site_THz": {"100 °C": 380.0, "200 °C": 180.0, "300 °C": 110.0, "400 °C": 85.0}, "share_of_the_network's_resistance_in_r²SCAN": {"100 °C": "13%", "400 °C": "14%"}, "sets_the_barrier_in": ["HSE06", "DD-PBE0", "HISS", "HSE06, relaxed"]}, {"step": "the proton turns on its O", "top": "a saddle", "sites": ["InZn3"], "H_moves_Å": 2.23, "film's_change": {"furthest_move": "Zn by 0.39 Å", "bonds_broken": "1 Zn–O"}, "hydrogen": [{"nearest_O_Å": 0.967, "next_O_Å": 2.6, "between_those_O_Å": 3.49, "nearest_O's_metals": "Zn at 2.02 Å (4 O), In at 2.16 Å (5 O)", "Bader_charge_e": 0.52}], "atoms_within_3.5_Å_of_the_moving_H_xyz": "H 0.00 0.00 0.00; O -0.43 0.83 0.24; Zn 0.96 -1.96 0.28; Zn 1.23 1.89 -0.18; In -2.35 0.60 -0.72; O 0.25 -2.15 -1.44; O -0.13 -1.32 2.31; O 1.76 1.25 -1.89; O 2.21 1.47 1.51; O 2.56 -1.40 1.07; Ga -1.97 -0.92 2.25; Zn -1.65 -2.53 -1.03; O -1.52 0.84 -2.70; Zn 0.11 1.97 -2.64; Zn 0.90 1.36 2.87; O -1.97 -2.50 0.94; O -3.10 0.13 1.24", "imaginary_wavenumber_cm⁻¹": 262, "over_the_lowest_site_eV": {"r²SCAN": 1.25, "HSE06": 1.31, "DD-PBE0": 1.3, "HISS": 1.28, "HSE06, relaxed": 1.37}, "prefactor_from_r²SCAN's_lowest_site_THz": {"100 °C": 55.0, "200 °C": 72.0, "300 °C": 86.0, "400 °C": 98.0}, "share_of_the_network's_resistance_in_r²SCAN": {"100 °C": "4%", "400 °C": "15%"}}, {"step": "the proton turns on its O", "top": "a shallow minimum, from which the path falls with no saddle", "sites": ["Zn3"], "H_moves_Å": 0.67, "film's_change": {"furthest_move": "O by 0.65 Å", "move_over_0.5_Å": "3 O and 1 Zn", "bonds_broken": "1 In–O and 2 Zn–O", "bonds_made": "2 Zn–O"}, "hydrogen": [{"nearest_O_Å": 0.978, "next_O_Å": 2.0, "between_those_O_Å": 2.91, "nearest_O's_metals": "Zn at 1.88 Å (4 O), Zn at 2.04 Å (4 O)", "Bader_charge_e": 0.55}], "atoms_within_3.5_Å_of_the_moving_H_xyz": "H 0.00 0.00 0.00; O 0.42 -0.84 -0.28; O -1.54 1.27 0.15; Zn -1.76 -0.03 -1.22; Zn 0.20 -1.68 1.38; Zn 2.23 -0.01 -0.72; O 1.25 1.51 -1.59; In 0.09 2.61 -0.11; O 2.77 0.38 1.12; O 0.27 2.28 2.05; Zn 1.45 0.87 2.58; O -0.88 -0.22 -2.98; O -1.72 -2.12 1.71; O 0.55 -0.75 3.09; Zn 0.94 0.52 -3.22", "over_the_lowest_site_eV": {"r²SCAN": 1.16, "HSE06": 1.22, "DD-PBE0": 1.23, "HISS": 1.35, "HSE06, relaxed": 1.29}, "share_of_the_network's_resistance_in_r²SCAN": {"100 °C": "1%", "400 °C": "0%"}, "sets_the_barrier_in": ["r²SCAN"]}], "long-range_barrier_eV": {"r²SCAN": 1.16, "HSE06": 1.26, "DD-PBE0": 1.29, "HISS": 1.51, "HSE06, relaxed": 1.34}, "its_range_across_methods": {"eV": 0.35, "percent_of_their_mean": 27}, "that_barrier_plus_the_lowest_site's_formation_energy_eV": {"r²SCAN": -0.18, "HSE06": 0.01, "DD-PBE0": 0.39, "HISS": 0.36, "HSE06, relaxed": 0.04}, "level_(+1/−1)_between_the_lowest_forms,_with_H⁻_alone_at_−1,_from_the_conduction_edge_eV": {"r²SCAN": 1.11, "HSE06": 0.95, "DD-PBE0": 0.57, "HISS": 0.63, "HSE06, relaxed": 0.96}, "that_level_with_the_lower_of_H⁻_and_a_hydroxyl_beside_two_trapped_electrons_eV": {"r²SCAN": 0.93, "HSE06": 0.78, "DD-PBE0": 0.43, "HISS": 0.61, "HSE06, relaxed": 0.79}, "methods_agree_on_that_one's_sign": true, "note_on_it": "In r²SCAN it rests on a shallow trap, whose electrons the band may take in a larger cell.", "diffusivity": {"100 °C": {"log10_of_D_in_cm²/s": {"r²SCAN": -16.2, "HSE06": -17.1, "DD-PBE0": -17.4, "HISS": -19.7, "HSE06, relaxed": -18.0}, "range_in_decades": 3.5, "log10_of_D_at_the_edge": "the same", "proton's_over_deuteron's_in_r²SCAN": 1.4}, "200 °C": {"log10_of_D_in_cm²/s": {"r²SCAN": -13.1, "HSE06": -13.8, "DD-PBE0": -14.0, "HISS": -16.0, "HSE06, relaxed": -14.4}, "range_in_decades": 2.9, "log10_of_D_at_the_edge": "the same", "proton's_over_deuteron's_in_r²SCAN": 1.4}, "300 °C": {"log10_of_D_in_cm²/s": {"r²SCAN": -11.0, "HSE06": -11.7, "DD-PBE0": -11.9, "HISS": -13.5, "HSE06, relaxed": -12.0}, "range_in_decades": 2.5, "log10_of_D_at_the_edge": "the same", "proton's_over_deuteron's_in_r²SCAN": 1.3}, "400 °C": {"log10_of_D_in_cm²/s": {"r²SCAN": -9.6, "HSE06": -10.2, "DD-PBE0": -10.3, "HISS": -11.8, "HSE06, relaxed": -10.4}, "range_in_decades": 2.2, "log10_of_D_at_the_edge": "the same", "proton's_over_deuteron's_in_r²SCAN": 1.3}}, "Arrhenius_fit_of_D": {"activation_energy_eV": {"r²SCAN": 1.1, "HSE06": 1.15, "DD-PBE0": 1.17, "HISS": 1.31, "HSE06, relaxed": 1.25}, "log10_of_D0_in_cm²/s": {"r²SCAN": -1.4, "HSE06": -1.5, "DD-PBE0": -1.6, "HISS": -2.0, "HSE06, relaxed": -1.0}}, "notes": ["The defect was undone at 96 minima of charge +1, and the film gained under 0.05 eV at each."], "run_times": ["rough r²SCAN relaxations of a search, in our DFT code, 91 runs (156 atoms): 32 to 273 s each on 4 vCPUs (AMD EPYC, Intel Xeon).", "rough r²SCAN searches for saddles, from guesses or nudged elastic bands, with their descents, in our DFT code, 135 runs (157 atoms): 462 to 4,436 s each on 4 vCPUs (AMD EPYC, Intel Xeon).", "rough r²SCAN nudged elastic bands with twice the images, and their saddles and descents, in our DFT code, 2 runs (157 atoms): 736 to 765 s each on 8 vCPUs (AMD EPYC).", "rough r²SCAN searches for saddles, from guesses or nudged elastic bands, with their descents, in our DFT code, 20 runs (157 atoms): 67 to 796 s each on 8 vCPUs (AMD EPYC, Intel Xeon).", "rough r²SCAN relaxations of a search, in our DFT code, 11 runs (156 atoms): 27 to 185 s each on 8 vCPUs (AMD EPYC, Intel Xeon).", "r²SCAN relaxation and single point, in our DFT code, 7 runs (157 atoms): 11 to 18 s each on one H200.", "single points in HSE06, DD-PBE0, HISS, with the search for lower states, in our DFT code, 19 runs (157 atoms): 34 to 57 s each on one H200.", "HSE06 relaxation and single point, in our DFT code, 7 runs (157 atoms): 21 to 35 s each on one H200.", "the whole cell's rough r²SCAN force constants, by finite differences, in our DFT code, 19 runs (157 atoms): 98 to 155 s each on one H200.", "r²SCAN saddle search and single point, in our DFT code, 12 runs (157 atoms): 12 to 22 s each on one H200.", "HSE06 saddle search and single point, in our DFT code, 12 runs (157 atoms): 23 to 51 s each on one H200.", "the molecule H₂ in each method, in our DFT code (2 atoms): 51 s on one H200.", "r²SCAN relaxation and single point, in our DFT code, 4 runs (157 atoms): 126 to 389 s each on 8 vCPUs (AMD EPYC, Intel Xeon).", "single points in HSE06, DD-PBE0, HISS, with the search for lower states, in our DFT code, 16 runs (157 atoms): 38 to 54 s each on one H100.", "HSE06 relaxation and single point, in our DFT code, 4 runs (157 atoms): 23 to 39 s each on one H100.", "the whole cell's rough r²SCAN force constants, by finite differences, in our DFT code, 13 runs (157 atoms): 107 to 144 s each on one H100.", "r²SCAN saddle search and single point, in our DFT code, 12 runs (157 atoms): 160 to 614 s each on 8 vCPUs (AMD EPYC, Intel Xeon).", "HSE06 saddle search and single point, in our DFT code, 12 runs (157 atoms): 25 to 35 s each on one H100."]}